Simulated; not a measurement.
{"formula": "C17H16N2O4", "space_group": "P-1", "property": "Bader charges", "method": {"name": "r²SCAN+rVV10, with Bader's analysis of the density", "program": "our DFT code", "known_error": "In our tests on over 100 crystals, our DFT code's and VASP's mean charges of an element differed by 0.01 e in the median, and by about 0.3 e at most, in perchlorates, where our DFT code's match a calculation with all the electrons."}, "notes": ["Sites are numbered by element in the order of the structure's list, and are given only where an element's atoms differ by 0.05 e or more.", "A Bader charge is not an oxidation state: in a salt it's usually smaller, and in an alloy it also counts how the atoms share the space.", "Our own script averages the atoms' charges, and gives any maximum of the density on a bond between two like atoms of a non-metal or metalloid to those atoms.", "The remaining notes are on the crystal's structure and ground state.", "In a crystal of molecules, the gap in r²SCAN+rVV10 was typically 35 to 45% narrower than by G₀W₀ in our tests."], "values": {"mean_charges_e": {"C": 0.34, "H": 0.1, "O": -1.18, "N": -1.34}, "charges_of_unlike_sites_e": {"C1": 0.49, "C2": -0.04, "C3": -0.05, "C4": -0.05, "C5": 0.54, "C6": -0.06, "C7": 0.01, "C8": -0.06, "C9": -0.05, "C10": 1.96, "C11": 0.51, "C12": 0.07, "C13": 0.35, "C14": 0.0, "C15": 0.39, "C16": 1.43, "C17": 0.42, "H1": 0.05, "H2": 0.06, "H3": 0.02, "H4": 0.08, "H5": 0.05, "H6": 0.05, "H7": 0.52, "H8": 0.06, "H9": 0.05, "H10": 0.06, "H11": 0.05, "H12": 0.11, "H13": 0.12, "H14": 0.04, "H15": 0.06, "H16": 0.16, "O1": -1.26, "O2": -1.11, "O3": -1.15, "O4": -1.22}, "mean_basin_volumes_Å3": {"C": 9.4, "H": 6.1, "O": 15.9, "N": 13.1}}, "structure": {"cell": {"a": 6.761, "b": 8.201, "c": 13.348, "alpha": 95.03, "beta": 92.18, "gamma": 102.75}, "sites": [["C", "2i", -0.0119, 0.2422, 0.4578], ["C", "2i", 0.0359, 0.6334, 0.6159], ["C", "2i", 0.079, 0.3984, 0.7503], ["C", "2i", 0.1114, 0.5703, 0.2715], ["C", "2i", 0.1191, 0.0524, 0.3522], ["C", "2i", 0.1326, 0.4539, 0.3386], ["C", "2i", 0.1923, 0.6391, 0.9787], ["C", "2i", 0.2265, 0.6019, 0.6383], ["C", "2i", 0.2478, 0.4848, 0.7051], ["C", "2i", 0.2412, 0.0546, 0.1037], ["C", "2i", 0.3042, -0.0078, 0.3309], ["C", "2i", 0.386, 0.7445, 0.9498], ["C", "2i", 0.4008, 0.8259, 0.8661], ["C", "2i", 0.4135, 0.084, 0.7215], ["C", "2i", 0.4288, -0.0022, 0.2525], ["C", "2i", 0.431, 0.245, 0.9881], ["C", "2i", 0.4529, 0.1344, 0.6289], ["H", "2i", -0.0058, -0.0533, 0.3651], ["H", "2i", 0.0156, 0.305, 0.5344], ["H", "2i", 0.0654, 0.6497, 0.9287], ["H", "2i", 0.0969, 0.3097, 0.8035], ["H", "2i", 0.0731, 0.1103, 0.2871], ["H", "2i", 0.1511, 0.8564, 0.544], ["H", "2i", 0.1287, 0.1181, 0.9728], ["H", "2i", 0.2024, 0.5077, 0.9735], ["H", "2i", 0.1621, 0.6753, 0.0563], ["H", "2i", 0.2436, 0.6363, 0.2361], ["H", "2i", 0.2805, 0.4289, 0.3561], ["H", "2i", 0.2706, 0.8191, 0.8149], ["H", "2i", 0.2924, 0.1058, 0.7674], ["H", "2i", 0.3588, 0.671, 0.604], ["H", "2i", 0.3962, 0.462, 0.7241], ["H", "2i", 0.3759, 0.1958, 0.5766], ["O", "2i", 0.0808, 0.9617, 0.1232], ["O", "2i", 0.158, 0.1696, 0.4401], ["O", "2i", 0.3763, 0.9097, 0.4031], ["O", "2i", 0.4204, 0.3159, 0.9117], ["N", "2i", 0.2569, 0.1423, 0.0208], ["N", "2i", 0.4195, 0.0787, 0.1635]], "relaxed_in": "r²SCAN+rVV10", "starting_structure": "a measured one from the Crystallography Open Database"}, "ground_state": {"method": "r²SCAN+rVV10", "program": "our DFT code", "energy_above_hull_meV_per_atom": 221, "magnetic_order": "none"}, "notes_on_the_results": {"notes": ["The basins leave out 3% of the cell, where the density is under 0.001 electrons per bohr³.", "The remaining notes are on the crystal's structure and ground state.", "Its volume ends 9% smaller and its cell's b ends 8% shorter than in the measured structure from which it began. The calculation leaves out thermal and zero-point expansion."]}, "run_times": {"this_property": ["Our DFT code, r²SCAN+rVV10 single point with Bader charges (78 atoms, 60 k-points): 91 s on 16 vCPUs (Intel Xeon)."]}}